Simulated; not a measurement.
{"formula": "Cs3RbAu6S5", "space_group": "P31m", "property": "effective masses", "method": {"name": "r²SCAN+rVV10 without spin–orbit coupling or phonons, as the bare bands' conductivity masses, averaged over each edge's carriers at 300 K", "program": "The DFT code and BoltzTraP2 26.3.1", "known_error": "We have no test on bands as narrow as its holes', whose masses depend strongly on the functional, and whose real carriers often hop as small polarons, while in our tests the electrons' masses of 12 semiconductors were 8% off HSE06's."}, "notes": ["A carrier's mass is the harmonic mean over directions.", "The distance to the next band is the least at one k-point, among the states within 0.1 eV of the edge.", "Spin–orbit coupling on its heavy atoms can change the masses markedly.", "Coordinates of k are in the reciprocal axes of the conventional cell.", "The remaining notes are on the crystal's structure and ground state.", "The gap in r²SCAN+rVV10 is typically 20 to 30% too narrow, by our tests."], "structure": {"cell": {"a": 10.279, "c": 5.075}, "sites": [["Cs", "3c", 0.4018, 0, 0], ["Rb", "1a", 0, 0, 0.2799], ["Au", "6d", 0.1702, 0.7211, 0.5214], ["S", "2b", "1/3", "2/3", 0.2966], ["S", "3c", 0.7626, 0, 0.75]], "relaxed_in": "r²SCAN+rVV10", "starting_structure": "a calculated one, made by putting other elements into a structure from the Materials Project or the Crystallography Open Database and relaxing it with the learned potential PET-OMat"}, "values": {"electron_mass_mₑ": 0.77, "electron_density_of_states_mass_mₑ": 1.2, "effective_density_of_conduction_states_at_300_K_per_cm3": 3.2e+19, "conduction_bottom_at": "near k = (0.64, −0.32, 0.02)", "distance_to_the_next_conduction_band_eV": 0.44, "hole_mass_mₑ": 3.6, "hole_masses_by_direction_mₑ": {"in the ab plane": 3.7, "along c": 3.4}, "hole_density_of_states_mass_mₑ": 5.4, "effective_density_of_valence_states_at_300_K_per_cm3": 3.2e+20, "valence_top_at": "M", "distance_to_the_next_valence_band_eV": 0.0}, "ground_state": {"method": "r²SCAN+rVV10", "program": "dft", "energy_above_hull_meV_per_atom": 8, "magnetic_order": "none"}, "run_times": {"this_property": ["r²SCAN+rVV10 single point with band energies, 5 runs (15 atoms, 24 k-points): from 8 s (bands at 23 k-points) to 44 s (bands at 320 k-points) on 16 vCPUs, summing to 2.4 min.", "r²SCAN+rVV10 single point with band energies (15 atoms, 24 k-points, bands at 1 k-point): 30 s on 4 vCPUs (Intel Xeon).", "BoltzTraP2, band interpolation and Boltzmann transport (15 atoms, 4 bands, 222 irreducible k-points): 3 s on 4 vCPUs (AMD EPYC).", "Together these used 40 vCPU-minutes."]}}